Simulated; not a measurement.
{"formula": "KAgSc2Br8", "space_group": "P2/m", "property": "band gap", "method": {"name": "HSE06, without phonons or spin–orbit coupling, but for the values that name the coupling", "program": "dft", "known_error": "In our tests on 80 compounds of Cu or Ag, HSE06 missed the measured gap by 0.35 eV on average, and was usually too narrow."}, "notes": ["Coordinates of k are in the reciprocal axes of the conventional cell."], "structure": {"cell": {"a": 6.514, "b": 8.021, "c": 6.894, "beta": 93.26}, "sites": [["K", "1a", 0, 0, 0], ["Ag", "1b", 0, 0.5, 0], ["Sc", "2l", 0.5, 0.2572, 0.5], ["Br", "2m", 0.2737, 0, 0.6276], ["Br", "2n", 0.2614, 0.5, 0.6389], ["Br", "4o", 0.2802, 0.2705, 0.1753]], "relaxed_in": "r²SCAN+rVV10", "starting_structure": "a calculated one from the Alexandria database"}, "values": {"band_gap_eV": 3.17, "gap_type": "indirect", "valence_top_at": "zone-boundary point k = (0, 0.5, 0)", "conduction_bottom_at": "Γ", "least_direct_gap_eV": 3.3, "least_direct_gap_at": "zone-boundary point k = (0, 0, 0.5)", "band_gap_with_spin_orbit_eV": 3.15}, "ground_state": {"method": "r²SCAN+rVV10", "program": "dft", "energy_above_hull_meV_per_atom": 73, "band_gap_eV": 2.16, "magnetic_order": "none"}, "notes_on_the_results": {"notes": ["The gap with spin–orbit coupling is HSE06's, less the 0.02 eV that the coupling takes from the gap in r²SCAN on this structure."]}, "run_times": {"this_property": ["HSE06 single point with band energies (12 atoms, 36 k-points, bands at 8 k-points): 17 s on 16 vCPUs (Intel Xeon).", "r²SCAN single point, 2 runs (12 atoms): 10 s (36 k-points) and 22 s (108 k-points) on 4 vCPUs (Intel Xeon).", "r²SCAN single point with band energies, 2 runs (12 atoms, 36 k-points): 13 s (bands at 43 k-points) and 16 s (bands at 75 k-points) on 16 vCPUs (Intel Xeon).", "r²SCAN+SOC single point with band energies (12 atoms, 36 k-points, with a search for the band edges over many further k-points): 23 s on 16 vCPUs (Intel Xeon).", "Together these used 21 vCPU-minutes.", "Of these, the runs added for a study of the band edges with spin–orbit coupling (methods run: r²SCAN, r²SCAN+SOC) used 16 vCPU-minutes.", "A calculation may also rest on runs that weren't added for it."]}}